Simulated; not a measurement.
{"formula": "C12H10Cl2N2", "space_group": "P-1", "property": "relaxed structure and formation energy", "method": {"name": "r²SCAN+rVV10", "program": "dft", "known_error": "On molecular and organic crystals with hydrogen in our tests, none with a Hubbard U, it put 14 formation energies 0.1 eV per atom below their measured enthalpies, and made volumes 5% too small, on average. Its competing phases and elements may have used any of our builds. Put on one zero, their energies agreed within 0.13 meV per atom in nine of ten, but about one magnetic run in fifty ended in another state."}, "notes": ["The hull is built from a list of measured and predicted phases of these elements, in the same method. Most of those were relaxed by a learned potential and then loosely by DFT, which in a few left the potential's cell as it was.", "The formation energy leaves out zero-point energy, which matters with so much hydrogen.", "The cohesive energy is relative to free atoms, and not to free molecules.", "An organic compound can lie far above the hull and still keep, since its bonds change only over high barriers.", "The groups are judged by their atoms' distances, and leave out bonds to metals.", "A label such as C1 counts that element's sites, in the structure's order.", "The formation energy is relative to graphite, H₂ molecules, N₂ molecules and Cl₂ molecules.", "Our list of phases has no other structure of this formula, so none was compared.", "In a crystal of molecules, the gap in r²SCAN+rVV10 was typically 35 to 45% narrower than by G₀W₀ in our tests."], "structure": {"cell": {"a": 6.16, "b": 7.24, "c": 11.72, "alpha": 84.9, "beta": 82.05, "gamma": 84.97}, "sites": [["C", "2i", 0.0151, 0.2585, 0.0667], ["C", "2i", 0.0185, 0.149, 0.1836], ["C", "2i", 0.179, 0.8029, 0.7312], ["C", "2i", 0.2056, 0.7505, 0.9764], ["C", "2i", 0.2776, 0.3285, 0.4987], ["C", "2i", 0.2906, 0.2919, 0.6145], ["C", "2i", 0.3339, 0.842, 0.4249], ["C", "2i", 0.3429, 0.8021, 0.5441], ["C", "2i", 0.376, 0.7131, 0.7694], ["C", "2i", 0.3879, 0.657, 0.8949], ["C", "2i", 0.4612, 0.285, 0.4176], ["C", "2i", 0.4865, 0.2067, 0.6528], ["H", "2i", 0.0424, 0.4039, 0.0751], ["H", "2i", 0.0236, -0.0003, 0.1726], ["H", "2i", 0.1495, 0.2051, 0.0042], ["H", "2i", 0.1646, 0.1704, 0.2227], ["H", "2i", 0.1285, 0.3905, 0.4675], ["H", "2i", 0.1846, 0.9112, 0.397], ["H", "2i", 0.2058, 0.6836, 0.0637], ["H", "2i", 0.236, 0.8965, 0.981], ["H", "2i", 0.3775, 0.5058, 0.9063], ["H", "2i", 0.4485, 0.3187, 0.0862], ["N", "2i", 0.1643, 0.8464, 0.621], ["N", "2i", 0.4483, 0.3282, 0.3037], ["Cl", "2i", 0.0647, 0.3517, 0.7125], ["Cl", "2i", 0.5, 0.1631, 0.7992]], "relaxed_in": "r²SCAN+rVV10", "before_relaxation": {"source": "a measured one from the Crystallography Open Database", "space_group": "P-1", "cell": {"a": 6.344, "b": 7.388, "c": 11.783, "alpha": 85.72, "beta": 82.12, "gamma": 83.57}, "sites": [["C", "2i", 0.0116, 0.2612, 0.0727], ["C", "2i", 0.018, 0.1577, 0.1889], ["C", "2i", 0.1794, 0.7971, 0.727], ["C", "2i", 0.2006, 0.7516, 0.9716], ["C", "2i", 0.2812, 0.3265, 0.4995], ["C", "2i", 0.2917, 0.2887, 0.6137], ["C", "2i", 0.3393, 0.8397, 0.4235], ["C", "2i", 0.3461, 0.799, 0.542], ["C", "2i", 0.3736, 0.7118, 0.7662], ["C", "2i", 0.3837, 0.6595, 0.8914], ["C", "2i", 0.4639, 0.2853, 0.4192], ["C", "2i", 0.4827, 0.2056, 0.6524], ["H", "2i", 0.025, 0.387, 0.0796], ["H", "2i", 0.032, 0.024, 0.176], ["H", "2i", 0.127, 0.219, 0.0149], ["H", "2i", 0.142, 0.182, 0.2223], ["H", "2i", 0.145, 0.384, 0.4685], ["H", "2i", 0.202, 0.896, 0.3985], ["H", "2i", 0.205, 0.698, 0.0494], ["H", "2i", 0.218, 0.88, 0.9745], ["H", "2i", 0.376, 0.524, 0.9028], ["H", "2i", 0.477, 0.318, 0.0877], ["N", "2i", 0.1661, 0.8404, 0.6179], ["N", "2i", 0.4522, 0.328, 0.3055], ["Cl", "2i", 0.0661, 0.3448, 0.7111], ["Cl", "2i", 0.493, 0.1602, 0.7988]]}}, "values": {"formation_energy_eV_per_atom": -0.063, "energy_above_hull_meV_per_atom": 288, "cohesive_energy_eV_per_atom": 4.99, "band_gap_eV": 2.67, "gap_is_direct": true, "least_direct_gap_eV": 2.67, "density_g_per_cm3": 1.64, "volume_Å3_per_atom": 9.89, "magnetic_order": "none", "covalent_groups_of_non_metals_per_formula_unit": {"C12H10Cl2N2": 1}, "dimensions_of_bonding": 0, "is_polar": false, "nearest_neighbours_Å": {"C–H": 1.08, "C–N": 1.31, "C–C": 1.37, "C–Cl": 1.73}, "neighbours": {"C1, C2, C4 and C10": "2 H at 1.09 to 1.10 Å (106 to 107° apart) and 2 C at 1.50 to 1.52 Å (C–C–C 110 to 114°)", "C3, C8, C9 and C11": "1 N at 1.31 to 1.36 Å and 2 C at 1.41 to 1.50 Å", "C5 and C7": "1 H at 1.08 Å and 2 C at 1.37 to 1.41 Å (C–C–C 119 to 120°)", "C6 and C12": "2 C at 1.37 to 1.42 Å (120 to 121° apart) and 1 Cl at 1.73 Å", "H1, H2, H3, H4, H5, H6, H7, H8, H9 and H10": "1 C at 1.08 to 1.10 Å", "N1 and N2": "2 C at 1.31 to 1.36 Å (117° apart)", "Cl1 and Cl2": "1 C at 1.73 Å"}, "lowest_mixture_of_other_formulas": [{"formula": "NH4Cl", "space_group": "P-43m", "share_of_atoms": 0.462, "formation_energy_eV_per_atom": -0.706, "structure_is_from": "the Materials Project"}, {"formula": "C", "share_of_atoms": 0.442}, {"formula": "CH4", "space_group": "I-43m", "share_of_atoms": 0.096, "formation_energy_eV_per_atom": -0.258, "structure_is_from": "the Materials Project"}], "energy_above_that_mixture_meV_per_atom": 288}, "measured": ["Measured at 200 K: a = 6.344 Å, b = 7.388 Å, c = 11.783 Å, α = 85.72°, β = 82.12° and γ = 83.57° (Acta Crystallographica E, 2007; COD 2215256). The relaxed volume is 5.2% smaller. In the measured cell, the relaxed fractional coordinates put every atom but H within 0.10 Å of its measured place, and every H within 0.21 Å. A measured place of H is often rough, above all where it was found with X-rays, which hardly see H and put it too near the atom that it is bonded to."], "notes_on_the_results": {"notes": ["DFT reaches this structure both by itself and after a learned potential has taken the relaxation's first steps. No distortion of lower symmetry was looked for, except any that an order of spins or orbitals brings, so the crystal may be unstable against one.", "Its volume ends 5% smaller than in the measured structure from which it began. The calculation leaves out thermal and zero-point expansion.", "The strongest bonds, judged by their lengths, form separate C₁₂H₁₀N₂Cl₂ groups, and the shortest contact between those is H–H at 2.24 Å. Between atoms other than H it is C–C at 3.36 Å.", "No moments survive from a start with parallel spins.", "The band gap is direct, at the zone-boundary point k = (0.5, 0, 0.5). Here k is in the reciprocal axes of the conventional cell."]}, "run_times": {"relaxation_and_ground_state": ["The learned potential PET-MAD, first guess at the structure, which DFT may not use (52 atoms): 22 s on 4 vCPUs (Intel Xeon).", "r²SCAN+rVV10 single point, 2 runs (52 atoms, 18 k-points, spin-polarised): 10 to 11 s each on 16 vCPUs (AMD EPYC).", "r²SCAN+rVV10 relaxation, 5 runs (52 atoms): from 6 s (24 k-points, 2 steps) to 53 s (18 k-points, 13 steps) on 16 vCPUs, summing to 1.7 min.", "r²SCAN+rVV10 single point with band energies, 2 runs (52 atoms, 24 k-points): 7 s (bands at 7 k-points) and 29 s (bands at 104 k-points) on 16 vCPUs (AMD EPYC).", "Together these used 44 vCPU-minutes."]}}